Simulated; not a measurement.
{"formula": "La4GeBi2", "space_group": "I-42d", "property": "magnetic ground state among collinear orders", "method": {"name": "r²SCAN+rVV10", "program": "dft", "known_error": "On metals with no moment on V to Ni or in an f shell in our tests, it told rightly whether a magnet has a net moment or is an antiferromagnet in 4 of 7, gave moments to 7 of 18 that have no magnetic order, and made weak magnets' moments several times too large. Its competing phases and elements may have used any of our builds. Put on one zero, their energies agreed within 0.13 meV per atom in nine of ten, but about one magnetic run in fifty ended in another state."}, "notes": ["The moments are spins alone, and a site's is that within a sphere whose radius is about 0.4 of its atom's shortest bond.", "The values with spin–orbit coupling rest on a further run, with no atom moved and the spins started along c. All the others leave it out.", "The polarisation is averaged over about 0.1 eV."], "caution": "Some of these results are doubtful; see the notes after them.", "structure": {"cell": {"a": 9.618, "c": 9.842}, "sites": [["La", "16e", 0.0688, 0.1944, 0.2953], ["Ge", "4a", 0, 0, 0], ["Bi", "8d", 0.3871, 0.25, 0.125]], "relaxed_in": "r²SCAN+rVV10", "starting_structure": "a calculated one, made by putting other elements into a structure from the Materials Project or the Crystallography Open Database and relaxing it with the learned potential PET-OMat"}, "values": {"magnetic_order": "ferromagnetic", "kind_of_order_is_decided_in_this_method": true, "net_moment_μB_per_formula_unit": 1.69, "magnetisation_T": 0.087, "site_moments_μB": {"La": 0.16, "Ge": -0.04}, "spin_polarisation_at_fermi_level_percent": 18, "with_spin_orbit": {"sizes_of_spin_moments_μB": {"La": 0.15}, "net_spin_moment_μB_per_formula_unit": 1.63}, "without_it_on_the_same_k_points": {"sizes_of_spin_moments_μB": {"La": 0.15}, "net_spin_moment_μB_per_formula_unit": 1.62}, "list_of_orders": [{"order": "parallel spins", "energy_meV_per_magnetic_atom": 0}, {"order": "no moments", "energy_meV_per_magnetic_atom": 10.4}]}, "ground_state": {"method": "r²SCAN+rVV10", "program": "dft", "energy_above_hull_meV_per_atom": 20}, "notes_on_the_results": {"notes": ["By their coarse meshes of k-points, the list's energies can be several meV off.", "DFT often gives a metal weak moments that the real one lacks, so this one's may not be real.", "This is the lowest state found from nine collinear starts. The list's distances and energies, per La, are from rougher runs with fewer k-points, on the structure relaxed from parallel spins. With the two compared states relaxed and with the full k-points, the best other state lies 9.1 meV per La higher."]}}